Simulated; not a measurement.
{"formula": "LaMg11Cu", "space_group": "C2/m", "property": "optical response and colour of a metal", "method": {"name": "r²SCAN", "program": "dft", "known_error": "In our tests on 21 metals, its reflectance near 633 nm missed the measured one by 4 percentage points in the median, but by 19 to 28 in copper, TiN and AuAl₂, and in an earlier test by 38 in VN."}, "notes": ["The spectrum is that of independent particles, without local fields or spin–orbit coupling. The free electrons' damping isn't calculated, but taken as 0.1 eV. The transitions between bands are smeared by 0.1 eV, and their lifetimes, which would smooth peaks and dips, are left out.", "A reflectance is a flat surface's at normal incidence, and the colour is that of its mirror reflection in daylight. They and ε are means over polarisations. The film is free-standing and has that mean ε, and the sunlight is AM1.5G. The sphere is far smaller than the wavelength, and a value for a range is a mean over photon energy. The dip is the lowest clear local minimum from 390 to 750 nm, and its place is only rough.", "r²SCAN misplaces the f levels of La, so the transitions from or to them are unreliable.", "The lowest plasmon is taken as the first energy at which ε₁ rises through zero with an ε₂ under 2, or under 5 if that zero is sharp. The strongest peak of energy loss can lie far higher. Over 8 eV ε₁ often grazes zero, so the plasmon can be many eV wide, and another zero could have counted. Its energy hasn't been tested against measurement."], "structure": {"cell": {"a": 5.694, "b": 14.446, "c": 7.679, "beta": 110.38}, "sites": [["La", "2a", 0, 0, 0], ["Mg", "2c", 0, 0, 0.5], ["Mg", "4e", 0.25, 0.25, 0], ["Mg", "8j", 0.0977, 0.3961, 0.2233], ["Mg", "8j", 0.1833, 0.1717, 0.3593], ["Cu", "2d", 0, 0.5, 0.5]], "relaxed_in": "r²SCAN", "starting_structure": "a calculated one from the Alexandria database"}, "values": {"unscreened_plasma_energy_of_free_electrons_eV": 3.96, "least_unscreened_plasma_energy_over_polarisations_eV": 3.24, "polarisation_of_plasmon_and_onset": "in the direction in which the crystal conducts best", "lowest_plasmon_eV": 10.9, "interband_onset_eV": null, "reflectance_percent": {"450 nm": 72, "550 nm": 75, "633 nm": 78, "650 nm": 78}, "permittivity_at_633_nm": {"ε1": -22, "ε2": 19}, "dip_in_reflectance": {"wavelength_nm": 440, "reflectance_percent": 72}, "interband_ε2": {"0.5 eV": 109, "0.75 eV": 72, "1 eV": 52, "1.25 eV": 46, "1.5 eV": 40, "2 eV": 17, "3 eV": 8.6, "5 eV": 1.7}, "plasmonic_quality_−ε1/ε2_at_633_nm": 1.2, "colour_CIELAB": {"L*": 89, "a*": 2, "b*": 2, "C*": 3}, "sunlight_absorbed_by_an_opaque_piece_percent": 25, "daylight_through_a_10_nm_film_percent": 23, "width_of_hyperbolic_range_eV": 0.0, "absorption_of_a_small_sphere_in_water_um2_per_um3": {"400 to 700 nm": 13, "700 to 1350 nm": 2.8}, "mean_interband_ε2_from_800_to_2500_nm": 60}, "ground_state": {"method": "r²SCAN", "program": "dft", "energy_above_hull_meV_per_atom": 19, "magnetic_order": "none"}, "notes_on_the_results": {"notes": ["The free electrons' plasma energy is 3.96 eV (5.0 along a, 3.4 perpendicular to the ab plane and 3.2 along b). The plasmon is given for light polarised in the direction in which the crystal conducts best. With the transitions between bands, the lowest plasmon lies at 10.90 eV, where that polarisation's ε₁ rises through zero and ε₂, with the free electrons' part, is 0.18.", "For light polarised in the direction in which the crystal conducts best, the ε₂ of the transitions between bands is already over 1 at 0.3 eV, the lowest energy that is looked at, so no onset is given. A clear window, in which it stays under 1 just above the plasmon, is looked for only where the plasmon lies under 5 eV.", "At 633 nm, depending on the polarisation, the reflectance runs from 77 to 79%, a contrast of 3 points by the unrounded values.", "The absorption of a small sphere of it in water has no strong, clear peak between 0.5 and 5 eV, but rises to 250 μm² per μm³ by 5 eV. The sphere's plasmon needs ε₁ near −3.5 and a small ε₂."]}, "run_times": {"this_property": ["r²SCAN single point with independent-particle optics (13 atoms, 240 k-points, 168 bands, k·p interpolation between the k-points): 69 s on 16 vCPUs (AMD EPYC)."]}}